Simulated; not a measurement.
{"title": "NH* → N* + H*, bridging neighbouring atoms of two dimers in one row (Si and Si) on Si₀.₅Ge₀.₅(001)-2×1, strained to the lattice of Si (−2.0%)", "sort": "decomposition of an adsorbed fragment", "process": "epitaxy on Si₀.₅Ge₀.₅ from the vapour, or its doping, pretreatment or contamination", "equation": "NH* → N* + H*", "surface": "Si₀.₅Ge₀.₅(001)-2×1, strained to the lattice of Si (−2.0%): rows of dimers, eight to a cell. It is clean but for the reacting site. The site is neighbouring atoms of two dimers in one row (Si and Si), which the group bridges. In the equation, * marks a group on the surface.", "series": [{"series": "decomposition of an adsorbed fragment, as the reaction changes (crystal: Si₀.₅Ge₀.₅; face: (001)-2×1; cover of the other sites: none; strain: that of growth on Si; bridging neighbouring atoms of two dimers in one row (Si and Si))", "what_changes": "the reaction", "here": "NH* → N* + H*"}, {"series": "decomposition of an adsorbed fragment, as the crystal changes (reaction: NH* → N* + H*; face: (001)-2×1; cover of the other sites: none; strain: that of growth on Si; bridging neighbouring atoms of two dimers in one row (Si and Si))", "what_changes": "the crystal", "here": "Si₀.₅Ge₀.₅"}, {"series": "decomposition of an adsorbed fragment, as the site changes (reaction: NH* → N* + H*; crystal: Si₀.₅Ge₀.₅; face: (001)-2×1; cover of the other sites: none; strain: that of growth on Si)", "what_changes": "the site", "here": "bridging neighbouring atoms of two dimers in one row (Si and Si)"}], "method": {"slab": "The slab has 7 atomic layers, and was built, before its strain, at the weighted mean of the r²SCAN+rVV10 lattice constants of Si and Ge. Its atoms are in one fixed random arrangement, apart from the site's, and other arrangements would give other values. Its lowest two layers are held, as is the underside's ending of H. The top's reconstruction and cover were chosen, and weren't tested against others. For this record DFT relaxed all but the 64 held atoms of the slab's 146 (Ge₅₆Si₅₆NH₃₃), in a periodic cell of 15.37 by 15.37 Å at 90° (2.36 nm²) that is 22.5 Å high.", "dft": "Plane-wave PAW DFT in our DFT code, with a cutoff of 510 eV (around which the plane waves fade out), the single k-point (0.25, 0.25), Gaussian smearing of 0.02 eV and a dipole correction. Structures were converged on r²SCAN+rVV10's own forces, to 0.03 eV/Å unless a doubt says otherwise, by our optimiser, in which a learned potential only chooses the next point. Each energy is then a single point with a search for lower electronic states, magnetic ones included. The values in HSE06-D3(BJ), rev-vdW-DF2 and RPBE are such single points on r²SCAN+rVV10's structures, and not those methods' own minima or saddles. RPBE has no dispersion term, so can put a state that dispersion binds, as it does a large adsorbed molecule, far too high.", "search": "Paths were searched with the potential PET-MAD (PET-MAD-S 1.6, learned from r²SCAN without spin), with D3(BJ) added. From 4 choices of reacting atoms it relaxed 125 poses with the bonds half made, tried to climb from 16 of them to saddles, and drove the bonds from 10 other starts, and found 10 paths, repeats included. The choices were of these sorts: the group's H moves to a surface Ge atom that is bonded to its site; the group's H moves to a surface Ge atom that is three or more bonds from its site; the group's H moves to a surface Si atom that is three or more bonds from its site. 3 of the lowest paths were then tried in DFT. The record gives one that runs downhill from the gas if there is one, and otherwise the lowest, preferring those without side reactions. Each saddle has a negative curvature in DFT, and was followed down on both sides. A lower path, or another reaction altogether, may exist.", "zero_point_terms": "They are harmonic, from the vibrations of 8 atoms at and around the reacting bonds, with all the others held. Each is for r²SCAN+rVV10's own states, and needn't suit a method whose value is between others.", "warnings": "The optimiser's points go through the program's interface for dynamics, which can warn of a trajectory's energy whenever the search jumps to an unrelated structure. A real change of electronic state at a given structure shows against its single point, and is then listed as a doubt."}, "known_errors": ["This sort of step missed our check against measurements. Against a barrier that we estimated from the measured lifetime of SiH₃ on Si(001) and an assumed prefactor, with zero-point terms added and the lowest of our mechanisms, r²SCAN+rVV10 was 0.34 eV too low (36% of its size). On the same structures the error was 0.34 eV (37%) in HSE06-D3(BJ), 0.53 eV (56%) in rev-vdW-DF2, 0.40 eV (43%) in RPBE.", "In 94 random steps of this kind, a second search with two to four times the tries found a path more than 0.1 eV lower, or one with no barrier, in 6, where barriers averaged 1.0 eV. Six slower ones hadn't ended, and neither search can find a mechanism that wasn't among its routes.", "On our structures, mostly of non-metals, VASP's single points repeated 133 of r²SCAN+rVV10's barriers to 0.008 eV on average (1% of their mean size), and 159 reaction energies to 0.012 eV (1%). A finer k-mesh moved such values by under 0.01 eV on average (under 1%), and by 0.17 eV at most.", "Energies are electronic ones, extrapolated to no smearing, with no zero-point, thermal or entropy terms and no spin–orbit coupling. They hold for this slab and coverage, and the slab's size wasn't varied for this case."], "doubts": ["Some of these results are doubtful; see the notes after them."], "reacting_bonds": {"site_and_mechanism": "the group's H moves to a surface Ge atom that is bonded to its site", "bonds_to_form": ["H146–Ge12"], "bonds_to_break": ["N145–H146"]}, "outcome": "One saddle was found on the path.", "values": [{"quantity": "barrier", "definition": "The energy of the saddle less that of the surface before the step.", "eV": {"r²SCAN+rVV10": 2.04, "HSE06-D3(BJ)": 2.24, "rev-vdW-DF2": 1.95, "RPBE": 2.04}, "agreement": "The slab's 3 methods with dispersion span 0.29 eV, or 14% of r²SCAN+rVV10's value.", "zero_point_term_to_add_eV": {"r²SCAN+rVV10": -0.17}}, {"quantity": "reverse barrier", "definition": "The energy of the saddle less that of the path's end.", "eV": {"r²SCAN+rVV10": 1.42, "HSE06-D3(BJ)": 1.51, "rev-vdW-DF2": 1.18, "RPBE": 1.24}, "agreement": "The slab's 3 methods with dispersion span 0.33 eV, or 23% of r²SCAN+rVV10's value.", "zero_point_term_to_add_eV": {"r²SCAN+rVV10": -0.08}}, {"quantity": "reaction energy", "definition": "The energy of the path's end less that of the surface before the step. It's negative where the step releases energy. The product is the minimum in which this path ends, and may not be the lowest.", "eV": {"r²SCAN+rVV10": 0.62, "HSE06-D3(BJ)": 0.74, "rev-vdW-DF2": 0.77, "RPBE": 0.8}, "agreement": "The slab's 3 methods with dispersion agree on the sign, and span 0.15 eV, or 24% of r²SCAN+rVV10's value. RPBE, without dispersion, has the same sign as r²SCAN+rVV10.", "zero_point_term_to_add_eV": {"r²SCAN+rVV10": -0.09}}, {"quantity": "reaction energy to the lowest product found", "definition": "The same equation's energy, to the lowest product of a separate search over sites and conformers, which a learned potential proposed and DFT relaxed. No path to that product was calculated. This case's series take this value. Its route or site, before it relaxed: the group's H moves to a surface Si atom that is three or more bonds from its site. In it Si10 is bonded to H146, Si26, Si9 and Ge22; N145 is bonded to Si15 and Si27; H146 is bonded to Si10.", "eV": {"r²SCAN+rVV10": 0.41, "HSE06-D3(BJ)": 0.58, "rev-vdW-DF2": 0.47, "RPBE": 0.51}, "agreement": "The slab's 3 methods with dispersion agree on the sign, and span 0.17 eV, or 41% of r²SCAN+rVV10's value. RPBE, without dispersion, has the same sign as r²SCAN+rVV10."}], "rate_constants": {"about": "log₁₀ of rates in s⁻¹ over one saddle at one site, by harmonic transition-state theory. Each takes its method's energies, and r²SCAN+rVV10's quantum vibrations of the atoms that the zero-point terms cover, with those under 50 cm⁻¹ raised to that. The spread is that of the methods with dispersion. It isn't the whole error, since tunnelling, other paths, anharmonic motion and the other atoms' entropy are left out. None is given where a barrier is too low for the theory, or from a molecule that the method binds by under 3kT. They haven't been checked against measurements, and aren't rates of growth or etching.", "tables": [{"of": "From the surface before the step over the saddle.", "rates": [{"celsius": 400, "log10_per_second": {"r²SCAN+rVV10": -1.2, "HSE06-D3(BJ)": -2.7, "rev-vdW-DF2": -0.5, "RPBE": -1.2}, "spread_in_decades": 2.2}, {"celsius": 600, "log10_per_second": {"r²SCAN+rVV10": 2.1, "HSE06-D3(BJ)": 0.9, "rev-vdW-DF2": 2.6, "RPBE": 2.1}, "spread_in_decades": 1.7}, {"celsius": 800, "log10_per_second": {"r²SCAN+rVV10": 4.2, "HSE06-D3(BJ)": 3.2, "rev-vdW-DF2": 4.6, "RPBE": 4.2}, "spread_in_decades": 1.4}, {"celsius": 1000, "log10_per_second": {"r²SCAN+rVV10": 5.6, "HSE06-D3(BJ)": 4.8, "rev-vdW-DF2": 6.0, "RPBE": 5.6}, "spread_in_decades": 1.2}]}, {"of": "Backwards from the path's end over the saddle.", "rates": [{"celsius": 400, "log10_per_second": {"r²SCAN+rVV10": 2.9, "HSE06-D3(BJ)": 2.2, "rev-vdW-DF2": 4.7, "RPBE": 4.3}, "spread_in_decades": 2.5}, {"celsius": 600, "log10_per_second": {"r²SCAN+rVV10": 5.3, "HSE06-D3(BJ)": 4.7, "rev-vdW-DF2": 6.6, "RPBE": 6.3}, "spread_in_decades": 1.9}, {"celsius": 800, "log10_per_second": {"r²SCAN+rVV10": 6.7, "HSE06-D3(BJ)": 6.3, "rev-vdW-DF2": 7.9, "RPBE": 7.6}, "spread_in_decades": 1.6}, {"celsius": 1000, "log10_per_second": {"r²SCAN+rVV10": 7.8, "HSE06-D3(BJ)": 7.4, "rev-vdW-DF2": 8.7, "RPBE": 8.5}, "spread_in_decades": 1.3}]}]}, "notes": ["Some of this surface's bare mixed dimers have Si up, as a row's tilts were started alternating. ", "HSE06-D3(BJ)'s values are less sure, since the program warned of the surface before the step, the saddle and the path's end (dispersion reference change)."], "states": {"about": "All of these are r²SCAN+rVV10's, unless a key names another method. An atom's number is its place in the cell, and a bonded neighbour is any atom within about 1.3 times the sum of the covalent radii, which at a saddle can be a mere contact. Energies count from the surface before the step, with any arriving gas far away. An imaginary wavenumber is from DFT's curvature along a direction that the optimiser's model gave, so its size is a lower limit. Stiff vibrations are the harmonic ones above 1300 cm⁻¹, of the atoms around the reacting bonds alone. Bader's charges are left out where their basins were doubtful, and on a slab with covalent bonds between like atoms, where their signs can mislead. Löwdin's are on another scale, and are too positive by the electrons that their orbitals miss, as their mean shows. A slab's gap and edges are those of the whole thin slab at its k-points, surface states and underside included, so they aren't the material's own. Those points omit Γ, so they can overstate even the slab's gap, and serve only to compare states. The dipole is the whole cell's, and is positive where its positive end is on top.", "in_order": [{"state": "the surface before the step", "is": "a minimum", "energy_eV": 0.0, "lengths_Å": {"H146–Ge12": 3.46, "N145–H146": 1.02}, "stiff_vibrations_per_cm": [3489], "bonded_neighbours_Å": {"Ge12": "Si11 2.43, Ge24 2.50, Ge28 2.53", "N145": "H146 1.02, Si15 1.72, Si27 1.78", "H146": "N145 1.02"}, "loewdin_charges_e": {"Ge12": -0.12, "N145": -0.86, "H146": 0.34, "mean of all atoms": 0.04}, "gap_eV": {"r²SCAN+rVV10": 0.79, "HSE06-D3(BJ)": 1.16}, "band_edges_from_the_vacuum_eV": {"r²SCAN+rVV10": {"highest_filled": -5.18, "lowest_empty": -4.38}, "HSE06-D3(BJ)": {"highest_filled": -5.31, "lowest_empty": -4.14}}, "dipole_e_Å": -0.17}, {"state": "the path's start", "is": "a minimum", "energy_eV": 0.0, "lengths_Å": {"H146–Ge12": 3.49, "N145–H146": 1.02}}, {"state": "the saddle", "is": "a saddle", "energy_eV": 2.04, "lengths_Å": {"H146–Ge12": 1.7, "N145–H146": 1.76}, "angles_deg": {"N145–H146–Ge12": 131}, "imaginary_wavenumber_per_cm": 1089, "bonded_neighbours_Å": {"Ge12": "H146 1.70, Si11 2.41, Ge28 2.46, Ge24 2.51", "N145": "Si15 1.67, Si27 1.74", "H146": "Ge12 1.70"}, "loewdin_charges_e": {"Ge12": -0.06, "N145": -0.85, "H146": 0.11, "mean of all atoms": 0.04}, "gap_eV": {"r²SCAN+rVV10": 0.77, "HSE06-D3(BJ)": 1.14}, "dipole_e_Å": -0.28}, {"state": "the path's end", "is": "a minimum", "energy_eV": 0.62, "lengths_Å": {"H146–Ge12": 1.53, "N145–H146": 4.3}, "stiff_vibrations_per_cm": [2078], "bonded_neighbours_Å": {"Ge12": "H146 1.53, Si11 2.40, Ge24 2.42, Ge28 2.45", "N145": "Si15 1.64, Si27 1.69", "H146": "Ge12 1.53"}, "loewdin_charges_e": {"Ge12": 0.1, "N145": -0.9, "H146": 0.0, "mean of all atoms": 0.04}, "gap_eV": {"r²SCAN+rVV10": 0.8, "HSE06-D3(BJ)": 1.19}, "dipole_e_Å": -0.25}]}, "structures": {"about": "Positions in Å of the reacting groups and the atoms that hold them, with the vacuum along +z. The slab is periodic in its plane, so two bonded atoms may be printed a cell apart. The minima and saddles are r²SCAN+rVV10's.", "the path's start": "Si11 8.77 7.42 14.76; Ge12 10.97 7.83 15.74; Si15 9.09 11.66 15.15; Ge24 11.56 5.92 14.25; Si27 7.78 9.39 13.99; Ge28 11.38 9.71 14.11; N145 7.99 10.36 15.47; H146 8.16 9.81 16.31", "the saddle": "Si11 8.61 7.32 14.45; Ge12 10.70 7.98 15.44; Si15 9.14 11.50 15.28; Ge24 11.56 5.87 14.37; Si27 7.83 9.43 13.97; Ge28 11.39 9.83 13.97; N145 8.33 10.06 15.51; H146 9.52 8.93 16.19", "the path's end": "Si11 8.56 7.47 14.73; Ge12 10.86 7.80 15.30; Si15 9.00 11.63 15.27; Ge24 11.58 5.79 14.16; Si27 7.76 9.49 13.99; Ge28 11.39 9.83 14.05; N145 7.99 10.35 15.43; H146 11.17 7.81 16.81"}, "notes_on_the_results": {"doubts": ["As relaxed, the surface differs from the surface as it was built and described: it has gained 1 Si–N bond and has lost 1 Si–N bond.", "The program warned of the lowest product in HSE06-D3(BJ) (dispersion reference change)."]}, "run_times": ["relaxations with the learned potential PET-MAD and D3(BJ) (146 atoms): 51 s on 8 vCPUs (Intel Xeon).", "r²SCAN+rVV10 relaxation in our DFT code, with the learned potential PET-MAD choosing the steps, 5 runs (146 atoms): 97 to 548 s each on 16 vCPUs (AMD EPYC, Intel Xeon).", "r²SCAN+rVV10 single point in our DFT code, with a search for lower electronic states, 8 runs (146 atoms): 236 to 687 s each on 16 vCPUs (AMD EPYC, AMD EPYC 9755, Intel Xeon).", "search for the step's paths with the learned potential PET-MAD and D3(BJ) (146 atoms): 2,767 s on 16 vCPUs (AMD EPYC).", "r²SCAN+rVV10 search for saddles and their ends in our DFT code, with the learned potential PET-MAD choosing the steps (146 atoms): 1,917 s on 16 vCPUs (Intel Xeon).", "rev-vdW-DF2 single point in our DFT code, with a search for lower electronic states, 2 runs (146 atoms): 191 to 286 s each on 16 vCPUs (Intel Xeon).", "RPBE single point in our DFT code, with a search for lower electronic states, 2 runs (146 atoms): 90 to 116 s each on 16 vCPUs (AMD EPYC).", "HSE06-D3(BJ) single point in our DFT code, with a search for lower electronic states (146 atoms): 1,840 s on 16 vCPUs (Intel Xeon).", "rev-vdW-DF2 single points on 2 structures in our DFT code, with a search for lower electronic states (146 atoms): 409 s on 16 vCPUs (Intel Xeon).", "RPBE single points on 2 structures in our DFT code, with a search for lower electronic states (146 atoms): 338 s on 16 vCPUs (Intel Xeon).", "HSE06-D3(BJ) single points on 2 structures in our DFT code, with a search for lower electronic states (146 atoms): 3,538 s on 16 vCPUs (AMD EPYC 9755).", "r²SCAN+rVV10 force constants by finite differences in our DFT code, 3 runs (146 atoms): 783 to 1,797 s each on 16 vCPUs (AMD EPYC, Intel Xeon).", "search for the lowest product with the learned potential PET-MAD and D3(BJ) (146 atoms): 529 s on 16 vCPUs (AMD EPYC).", "HSE06-D3(BJ) single point in our DFT code, with a search for lower electronic states (146 atoms): 39 s on one H100."]}